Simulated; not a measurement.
{"material": "P6₃/mmc Sr(0001) on Pm-3m LaMg(111)", "family": "joints between two conductors", "design": {"substrate": "LaMg", "film": "Sr", "fit": 1}, "method": "One abrupt interface between two stoichiometric slabs in vacuum, at 0 K, with the film strained to the substrate. Indices are on the axes of each space group's standard setting. Each crystal was relaxed beforehand in r²SCAN+rVV10 in VASP. The learned potential PET-MAD ranked its faces and endings, and with D3 chose the arrangement, and but for magnetic metals and some other magnets set the film's thinning and inner displacements and each slab's far face, which DFT holds as they are. r²SCAN+rVV10 in our DFT code (PAW, 480 eV, dipole correction) relaxed up to 6 Å on each side of the interface, and the same atoms of each slab alone, for up to three pairs of endings. The values are those of the pair with the highest work of separation less the cost of its two cuts, which is the potential's less what the bare slabs gain in DFT.", "check_against_measurements": {"summary": "The works were compared with published values for 30 pairs. The 6 pairs of solid elements, whose values rest on estimated surface energies, were 0.27 J/m² off (root mean square), but the 24 of a metal on a carbide, nitride or boride, mostly measured as liquid drops and then raised by 28% (the median by which the solid metals' calculated surface energies exceed their liquids' measured surface tensions), were 1.3 J/m² too high on average, and their differences hardly beat predicting none (1.15 against 1.26 J/m²). The work functions of 41 faces, nearly all of elements, were 0.31 eV off, and 0.11 eV too low on average. Works between other compounds, and the distance, are unchecked. About a fifth of the library was added after this comparison: most of its magnets, ordered alloys and semimetals, every crystal of over 24 atoms, and those with Pr, Nd or a noble gas.", "properties": {"work of separation": {"bar": "missed, with an error in a change of 1.18 J/m², against a bar of 0.45 and 1.44 for predicting no change", "least_change_taken_as_resolved": "1.45 J/m²"}, "contact potential": {"bar": "missed, with an error in a change of 0.41 eV, against a bar of 0.30 and 0.82 for predicting no change", "least_change_taken_as_resolved": "0.45 eV"}}}, "warnings": ["Nothing tests how far the two crystals would react in time, or whether this interface could be grown. Other faces, endings or oxygen contents can give very different values."], "caution": "Some of these results are doubtful; see the notes after them.", "substrate": {"formula": "LaMg", "space_group": "Pm-3m", "lattice_lengths_A": [3.963, 3.963, 3.963], "face": "(111)", "cells_in_the_ending": 1, "outer_planes_before_relaxing": "Mg, La at 1.1 Å, Mg at 2.3 Å", "on_the_relaxed_bare_face": "each element's outermost atom lies at a depth of 0.0 Å for Mg and 1.0 Å for La", "bare_work_function_eV": 3.41}, "film": {"formula": "Sr", "space_group": "P6_3/mmc", "lattice_lengths_A": [4.275, 4.275, 7.102], "face": "(0001)", "cells_in_the_ending": 1, "outer_planes_before_relaxing": "Sr, Sr at 3.6 Å", "note": "The lattice lengths are the unstrained crystal's, and the bare levels the strained film's.", "bare_work_function_eV": 2.85}, "fit": "7 cells of Sr(0001) on 4 of LaMg(111), with [1-540] along [10-1], in 108.8 Å² and 76 atoms; the film is strained by −0.9% and −0.9% in the plane and +0.2% along its normal", "values": {"work_of_separation_J_per_m2": 1.14, "shortest_distance_across_A": 3.27, "contact_potential_eV": -0.56}, "standard_errors": {}, "definitions": {"work_of_separation_J_per_m2": "The energy to part the interface into two relaxed slabs, with the film still strained.", "shortest_distance_across_A": "The shortest distance between an atom of the substrate and one of the film.", "contact_potential_eV": "The film's work function less the substrate's, on the bare faces that join."}, "search": ["the learned potential PET-MAD, with D3's dispersion, relaxed 32 placings of 2 pairs of endings, and has a work of separation of 1.10 J/m² for this one", "LaMg ends, before relaxing and in one cell of its face, in Mg, La at 1.1 Å, Mg at 2.3 Å", "Sr ends, before relaxing and in one cell of its face, in Sr, Sr at 3.6 Å"], "other_endings": ["in the same DFT with LaMg ending in La, Mg at 1.1 Å, La at 2.3 Å, which ranks 0.06 J/m² behind: contact potential +0.36 eV and work of separation 1.07 J/m², with a bare work function of 2.49 eV for LaMg and Sr–La nearest across (its joined cell's furthest atom, of Sr, moved 0.87 Å)"], "bonding": "shortest distance across 3.27 Å (Sr–Mg, the film's atom first); contacts within 1.17 times their covalent radii and 0.7 Å of both atoms' shortest: Sr–Mg 14.7 per nm² at 3.27–3.92 Å, Sr–La 5.5 per nm² at 3.81–3.99 Å", "structure": {"cell_A": [[11.21, 0.0, 0.0], [-5.605, 9.708, 0.0], [0.0, 0.0, 38.4]], "symbols": "La Mg La Mg La Mg La Mg La Mg La Mg La Mg La Mg La Mg La Mg La Mg La Mg La Mg La Mg La Mg La Mg La Mg La Mg La Mg La Mg La Mg La Mg La Mg La Mg Sr Sr Sr Sr Sr Sr Sr Sr Sr Sr Sr Sr Sr Sr Sr Sr Sr Sr Sr Sr Sr Sr Sr Sr Sr Sr Sr Sr", "substrate_atoms": 48, "positions_from_the_learned_potential_A": [[5.6, 9.69, 6.63], [-0.0, 3.22, 7.74], [2.8, 1.61, 8.73], [5.6, 9.7, 9.88], [-0.0, 3.23, 11.1], [2.8, 1.62, 12.2], [0.0, 0.0, 13.34], [-0.01, 3.4, 14.42], [2.68, 1.6, 15.52], [5.58, 9.42, 16.98], [0.1, 2.9, 17.64], [2.94, 1.71, 18.83], [8.41, 4.84, 6.63], [-2.8, 8.08, 7.74], [-0.0, 6.46, 8.73], [8.41, 4.85, 9.88], [-2.8, 8.09, 11.1], [0.0, 6.47, 12.2], [-2.8, 4.85, 13.34], [-2.86, 8.08, 14.45], [0.01, 6.72, 15.55], [-2.55, 4.78, 16.87], [-2.56, 8.05, 17.85], [0.01, 5.88, 18.75], [-0.0, 9.69, 6.63], [5.6, 3.22, 7.74], [8.41, 1.61, 8.73], [-0.0, 9.7, 9.88], [5.6, 3.23, 11.1], [8.41, 1.62, 12.2], [5.61, -0.0, 13.34], [5.59, 3.14, 14.44], [8.49, 1.57, 15.5], [5.58, 0.38, 16.96], [5.63, 3.61, 17.71], [8.43, 1.79, 18.79], [2.8, 4.84, 6.63], [2.8, 8.08, 7.74], [5.6, 6.46, 8.73], [2.8, 4.85, 9.88], [2.8, 8.09, 11.1], [5.61, 6.47, 12.2], [2.8, 4.85, 13.34], [2.91, 8.04, 14.47], [5.67, 6.32, 15.61], [2.66, 4.87, 16.84], [2.53, 8.1, 17.86], [5.57, 6.94, 18.9], [3.98, 1.97, 31.77], [3.17, 4.29, 28.31], [3.88, 1.95, 24.57], [3.27, 4.87, 20.59], [0.77, 4.75, 31.77], [-0.03, 7.06, 28.31], [0.84, 4.75, 24.95], [0.02, 7.12, 21.79], [-0.03, 0.59, 31.77], [-0.83, 2.9, 28.31], [-0.03, 0.57, 24.94], [-0.03, 2.89, 21.4], [-2.43, 7.52, 31.77], [2.37, 0.13, 28.31], [-2.45, 7.45, 24.95], [-3.63, 9.1, 21.38], [7.98, 3.36, 31.77], [7.17, 5.67, 28.31], [8.02, 3.3, 24.52], [7.91, 5.0, 20.58], [1.57, 8.91, 31.77], [6.37, 1.51, 28.31], [1.55, 8.97, 24.95], [5.73, 1.27, 20.89], [4.78, 6.14, 31.77], [3.97, 8.45, 28.31], [4.81, 6.17, 24.45], [3.69, 9.05, 21.37]], "relaxed_positions_A": [[5.6, 9.69, 6.63], [-0.0, 3.22, 7.74], [2.8, 1.61, 8.73], [5.6, 9.7, 9.88], [-0.0, 3.23, 11.1], [2.8, 1.62, 12.2], [0.0, 0.0, 13.34], [0.0, 3.3, 14.42], [2.77, 1.64, 15.52], [5.61, 9.64, 17.12], [0.06, 3.18, 17.72], [2.77, 1.66, 18.88], [8.41, 4.84, 6.63], [-2.8, 8.08, 7.74], [-0.0, 6.46, 8.73], [8.41, 4.85, 9.88], [-2.8, 8.09, 11.1], [0.0, 6.47, 12.2], [-2.8, 4.85, 13.34], [-2.81, 8.1, 14.44], [-0.01, 6.59, 15.5], [-2.69, 4.86, 16.86], [-2.65, 8.1, 17.82], [0.0, 6.22, 18.83], [-0.0, 9.69, 6.63], [5.6, 3.22, 7.74], [8.41, 1.61, 8.73], [-0.0, 9.7, 9.88], [5.6, 3.23, 11.1], [8.41, 1.62, 12.2], [5.61, 0.0, 13.34], [5.62, 3.21, 14.44], [8.44, 1.61, 15.52], [5.59, 0.19, 16.9], [5.61, 3.42, 17.72], [8.51, 1.74, 18.86], [2.8, 4.84, 6.63], [2.8, 8.08, 7.74], [5.6, 6.46, 8.73], [2.8, 4.85, 9.88], [2.8, 8.09, 11.1], [5.61, 6.47, 12.2], [2.8, 4.85, 13.34], [2.84, 8.06, 14.46], [5.64, 6.45, 15.57], [2.74, 4.92, 16.83], [2.65, 8.13, 17.83], [5.57, 6.86, 18.91], [4.01, 1.91, 31.9], [3.2, 4.22, 28.44], [3.89, 1.88, 24.54], [3.22, 4.82, 20.57], [0.81, 4.68, 31.9], [-0.0, 7.0, 28.44], [0.85, 4.68, 25.09], [0.01, 6.97, 22.02], [0.0, 0.52, 31.9], [-0.8, 2.83, 28.44], [-0.02, 0.5, 25.06], [-0.0, 2.78, 21.5], [-2.4, 7.46, 31.9], [2.4, 0.06, 28.44], [-2.44, 7.4, 25.09], [-3.63, 8.95, 21.48], [8.01, 3.3, 31.9], [7.21, 5.61, 28.44], [8.05, 3.24, 24.54], [7.95, 4.93, 20.58], [1.61, 8.84, 31.9], [6.41, 1.45, 28.44], [1.56, 8.92, 25.07], [5.69, 1.0, 20.77], [4.81, 6.07, 31.9], [4.0, 8.38, 28.44], [4.81, 6.11, 24.43], [3.66, 8.95, 21.45]], "largest_force_eV_per_A": 0.078}, "notes_on_the_results": {"warnings": ["The joined cell has rearranged, moving an atom of Sr in Sr by 1.3 Å, and another search could end elsewhere.", "In the joined cell, through much of the slab of Sr, some distances between neighbours have changed by about 0.4 Å beyond any strain, so it may no longer have the structure that is named."]}, "run_times": ["structure search with the learned potential PET-MAD and D3 (76 atoms): 164 s on 16 vCPUs (AMD EPYC).", "r²SCAN+rVV10 relaxation of a slab in our DFT code, 3 runs (28 to 76 atoms): 49 to 826 s each on 16 vCPUs (Intel Xeon).", "r²SCAN+rVV10 single point of a slab in our DFT code, 3 runs (28 to 76 atoms): 197 to 1,274 s each on 16 vCPUs (Intel Xeon).", "r²SCAN+rVV10 relaxation of a slab in our DFT code, 2 runs (48 atoms): 40 to 120 s each on 16 vCPUs (AMD EPYC, Intel Xeon).", "r²SCAN+rVV10 single point of a slab in our DFT code, 2 runs (48 atoms): 50 to 121 s each on 16 vCPUs (AMD EPYC, Intel Xeon)."]}